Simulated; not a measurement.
{"formula": "C16H26Co2O4P2", "space_group": "P-1", "property": "orbital make-up of the electronic states", "method": {"name": "r²SCAN+rVV10, with Löwdin's projections of the states", "program": "our DFT code", "known_error": "In our tests on 61 crystals, our DFT code and VASP agreed within 0.05 eV on a centre and 1 point on a share nine times in ten, but another choice of orbitals often changes a share by 10 to 60% of itself, and typically moves a centre by 0.1 eV, or by 0.3 for an early metal's d and 0.7 for a metal's p."}, "notes": ["Our DFT code projects the states on free atoms' orbitals, made orthogonal by Löwdin's method, and our own script averages over energy, so counts and shares are approximate.", "A shell's centre is the mean energy of the middle 80% of its filled states, over all its element's atoms, and its marks are the means around their 10% and 90% points. Its count includes its share of the bonds, so a formally empty shell has one too.", "What a shell has below the lowest energy that is counted, as in the 2s bands of N, O and F, is left out, so its count can be short.", "Energies are from the valence-band top, and states are counted down to −12 eV. A shell may have gaps between its marks, so its centre is a mean and needn't be a level. Weight in a distant band can pull a mark far out, and the centre too.", "The shares of the highest filled and the lowest empty state are means over any states that are degenerate with them. Those within 0.3 eV can differ, since a flatter band nearby can outweigh that state.", "The rest of the states lies in shells that aren't named, such as most elements' outer s, or in no orbital, as between the atoms. Most metals' empty p shells aren't projected on, so their neighbours' counts and shares take in part of that weight.", "The remaining notes are on the crystal's structure and ground state.", "In a crystal of molecules, the gap in r²SCAN+rVV10 was typically 35 to 45% narrower than by G₀W₀ in our tests."], "structure": {"cell": {"a": 6.708, "b": 8.486, "c": 8.972, "alpha": 87.51, "beta": 75.56, "gamma": 84.92}, "sites": [["Co", "2i", 0.2123, 0.1389, 0.1812], ["H", "2i", 0.0145, 0.4904, 0.3574], ["H", "2i", 0.1523, 0.8445, 0.1512], ["H", "2i", 0.1777, 0.5569, 0.1854], ["H", "2i", 0.1739, 0.9382, 0.9619], ["H", "2i", 0.189, 0.2536, 0.5552], ["H", "2i", 0.2316, 0.5948, 0.3647], ["H", "2i", 0.2974, 0.7198, 0.8031], ["H", "2i", 0.3774, 0.9003, 0.3084], ["H", "2i", 0.3763, 0.5209, 0.7487], ["H", "2i", 0.3987, 0.375, 0.5326], ["H", "2i", 0.4054, 0.5889, 0.9254], ["H", "2i", 0.4067, 0.9769, 0.7624], ["H", "2i", 0.4454, 0.1708, 0.4883], ["C", "2i", 0.0073, 0.8882, 0.6712], ["C", "2i", 0.1641, 0.2585, 0.0304], ["C", "2i", 0.1747, 0.5091, 0.3007], ["C", "2i", 0.223, 0.9325, 0.0683], ["C", "2i", 0.3419, 0.2765, 0.4848], ["C", "2i", 0.4132, 0.6219, 0.8054], ["C", "2i", 0.4246, 0.9735, 0.0696], ["C", "2i", 0.4527, 0.9816, 0.2202], ["P", "2i", 0.3295, 0.3206, 0.287], ["O", "2i", 0.1264, 0.3339, 0.9289], ["O", "2i", 0.1633, 0.8956, 0.5803]], "relaxed_in": "r²SCAN+rVV10", "starting_structure": "a measured one from the Crystallography Open Database"}, "values": {"filled_shells": {"Co 3d": {"electrons_per_atom": 7.8, "centre_eV": -1.93, "lower_mark_eV": -5.6, "upper_mark_eV": -0.5}, "H 1s": {"electrons_per_atom": 0.6, "centre_eV": -6.0, "lower_mark_eV": -8.7, "upper_mark_eV": -4.0}, "C 2p": {"electrons_per_atom": 3.0, "centre_eV": -5.61, "lower_mark_eV": -8.2, "upper_mark_eV": -2.4}, "P 3p": {"electrons_per_atom": 2.4, "centre_eV": -4.61, "lower_mark_eV": -7.2, "upper_mark_eV": -2.3}, "O 2p": {"electrons_per_atom": 4.5, "centre_eV": -6.68, "lower_mark_eV": -9.4, "upper_mark_eV": -3.6}}, "shares_within_0.3_eV_of_the_valence_band_top_percent": {"Co 3d": 55, "C 2p": 17, "O 2p": 7, "H 1s": 2, "P 3p": 1, "the rest": 17}, "shares_within_0.3_eV_of_the_conduction_band_bottom_percent": {"C 2p": 38, "Co 3d": 32, "P 3p": 7, "H 1s": 4, "O 2p": 1, "the rest": 17}, "shares_of_the_highest_filled_state_percent": {"Co 3d": 56, "C 2p": 16, "O 2p": 7, "P 3p": 2, "H 1s": 1, "the rest": 18}, "shares_of_the_lowest_empty_state_percent": {"C 2p": 39, "Co 3d": 31, "H 1s": 6, "P 3p": 4, "O 2p": 1, "the rest": 19}}, "ground_state": {"method": "r²SCAN+rVV10", "program": "our DFT code", "energy_above_hull_meV_per_atom": 198, "magnetic_order": "none"}, "notes_on_the_results": {"notes": ["The remaining notes are on the crystal's structure and ground state.", "Its volume ends 5% smaller than in the measured structure from which it began. The calculation leaves out thermal and zero-point expansion."]}, "run_times": {"this_property": ["Our DFT code, r²SCAN+rVV10 single point with density of states (50 atoms, 36 k-points, 441-point k-mesh for the density of states): 93 s on 16 vCPUs (AMD EPYC)."]}}